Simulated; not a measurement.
{"formula": "AlPO4", "space_group": "P2_1", "property": "Pockels effect", "method": {"name": "r²SCAN perturbation theory for χ⁽²⁾, the Raman tensors, the Born charges and the vibrations at Γ, in a clamped cell at 0 K and at low optical frequency", "program": "The DFT code for χ⁽²⁾, the Raman tensors and the refractive indices for the vibrations, the Born charges and the clamped permittivity for the crystal's structure, with our own scripts for combining those by Veithen, Gonze and Ghosez's formula", "known_error": "In our tests on ten bulk crystals with gaps over 1.5 eV in r²SCAN, a main entry was typically 16% from the measured one and 0.6 to 1.3 times it, but three or four times off against films of AlN and GaN, and other entries were rougher."}, "notes": ["r is in Voigt's notation, with x along a, y along b and z normal to both. Symmetry gives the entries that aren't listed, and all change sign in the inverted crystal.", "Each largest value is over all polarisations of the light and directions of the field. The field's sense, which isn't given, is the one that makes r positive, and its parts' signs follow that.", "A field E changes the refractive index n by −n³rE/2.", "The electrons' and the ions' parts are given for the six largest entries only.", "The remaining notes are on the crystal's structure and ground state.", "A real form can lie above another if it is made at high pressure or temperature. DFT can also misrank two forms, as r²SCAN puts rutile above anatase, and hcp Co above bcc.", "The gap in r²SCAN is typically 20 to 30% too narrow, by our tests."], "caution": "The crystal's structure or ground state is in some doubt; see the notes after the results.", "structure": {"cell": {"a": 5.091, "b": 8.316, "c": 4.984, "beta": 119.2}, "sites": [["Al", "2a", 0.1709, 0, 0.4251], ["P", "2a", 0.1738, 0.3741, 0.247], ["O", "2a", -0.0557, 0.3855, 0.9057], ["O", "2a", 0.0805, 0.482, 0.4346], ["O", "2a", 0.1923, 0.2005, 0.3494], ["O", "2a", 0.52, 0.9296, 0.7043]], "relaxed_in": "r²SCAN", "starting_structure": "a measured one from the Crystallography Open Database"}, "values": {"largest_r_pm_per_V": 0.31, "largest_n3r_pm_per_V": 0.94, "largest_n3r_over_the_permittivity_along_the_field_pm_per_V": 0.25, "of_the_largest_r": {"light_polarised": "at θ = 62° from z and φ = 154° from x", "field": "at θ = 83° from z and φ = 124° from x", "electrons_part_pm_per_V": 0.22, "ions_part_pm_per_V": 0.09, "clamped_permittivity_along_the_field": 3.8, "vibrations_that_give_most": [{"frequency_cm-1": 431, "part_pm_per_V": 0.35, "kinetic_energy": "59% on O and 35% on Al"}, {"frequency_cm-1": 261, "part_pm_per_V": -0.31, "kinetic_energy": "96% on O"}]}, "r_pm_per_V": {"r61": -0.25, "r52": 0.19, "r12": -0.18, "r63": 0.1, "r43": 0.06, "r41": 0.05, "r22": 0.04, "r32": -0.03}, "electrons_parts_pm_per_V": {"r61": -0.2, "r52": 0.08, "r12": -0.2, "r63": 0.08, "r43": 0.03, "r41": 0.08}, "ions_parts_pm_per_V": {"r61": -0.05, "r52": 0.11, "r12": 0.02, "r63": 0.02, "r43": 0.04, "r41": -0.03}, "refractive_indices_for_light_polarised": {"at θ = 72° from z and φ = 180° from x": 1.45, "at θ = 18° from z and φ = 0° from x": 1.451, "along b": 1.452}}, "measured": ["Measured on AlPO4 (rhombohedral): refractive index 1.5247 (single crystal, at 589 nm, in the basal plane, 298 K).", "Measured on AlPO4 (quartz type, P3121): refractive index 1.523 (at 589 nm, in the basal plane)."], "ground_state": {"method": "r²SCAN", "program": "dft", "energy_above_hull_meV_per_atom": 10, "magnetic_order": "none"}, "notes_on_the_results": {"notes": ["The electrons' response keeps r²SCAN's own gap, which is about 6.3 eV on its k-mesh, though a mesh can miss the band edges. The cell is clamped, as above its acoustic resonances, so the part that a piezoelectric strain adds is left out.", "An assumed error of 0.06 eV/Å² in the force constants could change the largest r by about 0.05 pm/V.", "The product n³r is largest for about the same light and field as r.", "The ratio of n³r to the clamped permittivity along the field is largest for about the same light and field as r.", "The structure was relaxed with older ones. The vibrations and the Born charges have the older ones too.", "The remaining notes are on the crystal's structure and ground state.", "The crystal's relaxation moved far from the starting structure.", "The crystal lies 10 meV per atom above another structure of this formula, a measured one (COD 9010367) in space group P3_121."]}, "run_times": {"this_property": ["r²SCAN DFPT Γ-point phonons, permittivity and Born charges with their ground state (12 atoms, 48 k-points, further k-points of its own for the field's response): 20 s on 16 vCPUs (AMD EPYC).", "r²SCAN DFPT Raman tensors and χ⁽²⁾ with their ground state (12 atoms, 24 k-points, further k-points of its own for the field's response): 51 s on 16 vCPUs (Intel Xeon).", "Together these used 19 vCPU-minutes."]}}